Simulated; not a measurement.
{"formula": "Tl3BrF2", "space_group": "P2_1/m", "property": "relaxed structure and formation energy", "method": {"name": "r²SCAN+rVV10", "program": "our DFT code"}, "notes": ["A learned potential took the relaxation's first steps, and DFT finished it. No distortion of lower symmetry was looked for, except any that an order of spins or orbitals brings, so the crystal may be unstable against one.", "The values with spin–orbit coupling rest on a further run, with no atom moved. All the others leave it out. In our tests on six compounds, our DFT code and VASP differed by 0.01 eV per atom on average in the coupling's effect on the formation energy.", "The hull is built from a list of measured and predicted phases of these elements, in the same method. Most of those were relaxed by a learned potential and then loosely by DFT, which in a few left the potential's cell as it was.", "Without spin–orbit coupling, which lowers free atoms of Tl, Pb, Bi and Po, the cohesive energy is too high.", "A label such as Tl1 counts that element's sites, in the structure's order.", "The formation energy is relative to hcp Tl, solid Br₂ and F₂ molecules.", "Our list of phases has no other structure of this formula, so none was compared.", "Without spin–orbit coupling, the gap in r²SCAN+rVV10 of a halide of Tl or Pb is typically about 10% too narrow.", "With spin–orbit coupling a gap in r²SCAN+rVV10 is usually too narrow, so it needn't be nearer the real one than the gap without."], "values": {"formation_energy_eV_per_atom": -1.555, "energy_above_hull_meV_per_atom": 22, "cohesive_energy_eV_per_atom": 3.27, "band_gap_eV": 3.2, "gap_is_direct": false, "least_direct_gap_eV": 3.26, "density_g_per_cm3": 7.87, "volume_Å3_per_atom": 25.7, "magnetic_order": "none", "formation_energy_with_spin_orbit_eV_per_atom": -1.471, "band_gap_with_spin_orbit_eV": 2.96, "least_direct_gap_with_spin_orbit_eV": 2.97, "dimensions_of_bonding": 3, "is_polar": false, "nearest_neighbours_Å": {"Tl–F": 2.43, "Tl–Br": 3.13}, "neighbours": {"Tl1": "2 F at 2.43 Å (78° apart), 3 Br (1 at 3.27 and 2 at 3.70 Å) and 4 Tl (2 at 3.54, 1 at 3.59 and 1 at 3.71 Å) [2 more F at 3.50 Å]", "Tl2": "4 F (2 at 2.55 and 2 at 2.58 Å), 2 Tl at 3.58 and 3.59 Å and 1 Br at 3.69 Å [2 more Br at 4.12 Å]", "Tl3": "2 F at 2.52 Å (75° apart) and 3 Br (1 at 3.13 and 2 at 3.50 Å)", "Br": "7 Tl at 3.13 to 3.70 Å", "F": "4 Tl at 2.43 to 2.58 Å"}, "lowest_mixture_of_other_formulas": [{"formula": "TlF", "space_group": "Pbcm", "share_of_atoms": 0.667, "formation_energy_eV_per_atom": -1.889, "structure_is_from": "the Materials Project"}, {"formula": "TlBr", "space_group": "Pm-3m", "share_of_atoms": 0.333, "formation_energy_eV_per_atom": -0.954, "structure_is_from": "the Materials Project"}], "energy_above_that_mixture_meV_per_atom": 22}, "structure": {"cell": {"a": 6.97, "b": 6.13, "c": 7.405, "beta": 102.95}, "sites": [["Tl", "2e", 0.1098, 0.25, 0.4594], ["Tl", "2e", 0.1891, 0.25, 0.9551], ["Tl", "2e", 0.6141, 0.25, 0.7592], ["Br", "2e", 0.6291, 0.25, 0.3393], ["F", "4f", 0.0923, 0.5001, 0.2009]], "relaxed_in": "r²SCAN+rVV10", "before_relaxation": {"source": "a calculated one from the Alexandria database", "space_group": "P2_1/m", "cell": {"a": 7.282, "b": 6.367, "c": 7.979, "beta": 102.86}, "sites": [["Tl", "2e", 0.0978, 0.25, 0.4257], ["Tl", "2e", 0.1703, 0.25, 0.9435], ["Tl", "2e", 0.6031, 0.25, 0.7276], ["Br", "2e", 0.6413, 0.25, 0.3391], ["F", "4f", 0.1113, 0.5013, 0.1914]]}}, "notes_on_the_results": {"notes": ["Through its 3 Br and 2 F, Tl1 shares edges with 6 Tl, and corners with 12 Tl (Tl–F/Br–Tl 89 to 169°). Through its 1 Br and 4 F, Tl2 shares edges with 6 Tl, and corners with 6 Tl (Tl–F/Br–Tl 124 to 147°). Through its 3 Br and 2 F, Tl3 shares edges with 8 Tl, and corners with 8 Tl (Tl–Br–Tl 89 to 169°).", "No moments survive from a start with parallel spins.", "The band gap is indirect, from a point near k = (0.27, 0, −0.14) to a point near k = (0.44, 0.35, −0.46). The least direct gap lies at a point near k = (0.28, 0, −0.08). Here k is in the reciprocal axes of the conventional cell."], "on_the_method": {"known_error": "On compounds with a large volume per atom in our tests, it missed measured formation enthalpies by 0.06 eV per atom and volumes by 1.7% on average. Its competing phases and elements may have used any of our builds. Put on one zero, their energies agreed within 0.13 meV per atom in nine of ten, but about one magnetic run in fifty ended in another state."}}, "run_times": {"relaxation_and_ground_state": ["The learned potential PET-MAD, first guess at the structure, which DFT may not use (12 atoms): 13 s on 4 vCPUs (AMD EPYC).", "Our DFT code, r²SCAN+rVV10 single point, 2 runs (12 atoms): 11 s (30 k-points, spin-polarised) and 11 s (24 k-points) on 4 vCPUs.", "Our DFT code, r²SCAN+rVV10 relaxation, 2 runs (12 atoms): 7 s (120 k-points, 2 steps) and 9 s (30 k-points, 9 steps) on 16 vCPUs.", "Our DFT code, r²SCAN+rVV10 single point with band energies, 3 runs (12 atoms, 36 k-points): from 7 s (bands at 68 k-points) to 13 s (bands at 92 k-points) on 16 vCPUs (Intel Xeon), summing to 28 s.", "Our DFT code, r²SCAN+rVV10+SOC single point with band energies, 2 runs (12 atoms, 24 k-points): 12 s (with a search for the band edges over many further k-points) and 25 s (bands at 17 k-points) on 16 vCPUs (Intel Xeon).", "Together these used 24 vCPU-minutes."]}}